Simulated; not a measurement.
{"formula": "KFeO2", "space_group": "Pbca", "property": "relaxed structure and ground state", "method": {"name": "r²SCAN", "program": "dft", "in_general": "The crystal is relaxed with density functional theory in a plane-wave PAW code, using r²SCAN, a meta-GGA functional, with spin. DFT starts from a learned potential's guess (PET-MAD or PET-OMat) where that lies near the starting structure, and from the starting structure too where the guess goes far. A few collinear magnetic orders are tried wherever a moment survives, and the relaxation keeps the starting symmetry unless such an order lowers it. All this is at 0 K, for perfectly ordered crystals, without zero-point energy, spin–orbit coupling, a Hubbard U or long-range dispersion forces."}, "structure": {"cell": {"a": 5.56, "b": 11.167, "c": 15.913}, "sites": [["K", "8c", 0.1997, 0.2339, 0.1834], ["K", "8c", 0.2419, 0.0152, 0.5609], ["Fe", "8c", 0.2172, 0.2357, 0.4351], ["Fe", "8c", 0.2623, 0.5088, 0.8106], ["O", "8c", 0.0578, 0.5223, 0.2148], ["O", "8c", 0.0759, 0.7003, 0.0151], ["O", "8c", 0.1495, 0.5919, 0.3984], ["O", "8c", 0.1803, 0.1664, 0.8421]], "relaxed_in": "r²SCAN", "starting_structure": "a measured one from the Crystallography Open Database", "before_relaxation": {"space_group": "Pbca", "cell": {"a": 5.577, "b": 11.227, "c": 15.89}, "sites": [["K", "8c", 0.184, 0.238, 0.18], ["K", "8c", 0.242, 0.008, 0.572], ["Fe", "8c", 0.215, 0.237, 0.435], ["Fe", "8c", 0.243, 0.506, 0.817], ["O", "8c", 0.068, 0.519, 0.216], ["O", "8c", 0.091, 0.711, 0.017], ["O", "8c", 0.157, 0.584, 0.404], ["O", "8c", 0.218, 0.169, 0.839]]}}, "values": {"volume_Å3_per_atom": 15.44, "density_g_per_cm3": 3.41, "formation_energy_eV_per_atom": -1.807, "cohesive_energy_eV_per_atom": 4.61, "band_gap_eV": 2.77, "least_direct_gap_eV": 2.77, "magnetic_order": "antiferromagnetic", "net_spin_moment_μB_per_formula_unit": 0.0, "largest_atomic_spin_moment_μB": 3.5}, "measured": ["Measured at an unlisted temperature: a = 5.577 Å, b = 11.227 Å and c = 15.890 Å (Tomkowicz and Szytuła, Journal of Physics and Chemistry of Solids 38, 1117, 1977; COD 1530885). The relaxed volume is 0.7% smaller. In the measured cell, the relaxed fractional coordinates put every atom within 0.22 Å of its measured place. One K atom's 2 nearest K in the measured crystal lie at a mean of 3.31 Å, and in the relaxed one the same atoms lie at a mean of 3.42 Å. One K atom's nearest Fe in the measured crystal lies at 3.19 Å, and in the relaxed one those two lie 3.28 Å apart. Either the calculation or the measurement may be at fault, since published coordinates are often much less sure than the cell."], "notes_on_the_results": {"notes": ["Relaxed KFeO₂: space group Pbca, 64 atoms in the primitive cell, 15.44 Å³ per atom, 3.41 g/cm³", "Neighbours: K1 has 8 O at 2.76 to 3.35 Å and 1 Fe at 3.28 Å [1 more O at 3.59 Å]. K2 has 7 O (5 at 2.64 to 2.98 and 2 at 3.34 to 3.41 Å), 1 Fe at 3.18 Å and 4 K at 3.33 to 3.48 Å [1 more O at 3.56 Å]. Fe1 and Fe2 have 4 O at 1.85 to 1.86 Å [FeO₄ tetrahedron, angles 107 to 114°]. O1 has 2 Fe at 1.86 Å (131° apart) and 4 K (2 at 2.69 to 2.77 and 2 at 3.20 to 3.35 Å). O2 and O3 have 2 Fe at 1.86 Å (131 to 139° apart) and 3 K at 2.64 to 2.98 Å. O4 has 2 Fe at 1.85 and 1.86 Å (139° apart) and 4 K at 2.76 to 3.34 Å. The shortest Fe–Fe distance is 3.38 Å.", "DFT ends in this structure both from the starting structure and from a learned potential's guess.", "Formation energy: −1.807 eV per atom, from bcc K (space group Im-3m), ferromagnetic bcc Fe (space group Im-3m) and O₂ molecules.", "Cohesive energy: 4.61 eV per atom, from free atoms. The elements' own are K 0.85, Fe 4.67, O 2.84. The calculated values leave out spin–orbit coupling, which lowers the cohesive energy of this crystal by 0.02 eV per atom, to 4.59. That estimate has only the changes in the elements' own cohesive energies.", "Magnetism: antiferromagnetic, with no net moment. Spins are opposed in all of the Fe1–Fe2 pairs at 3.38 Å and in all of the Fe2–Fe2 pairs at 3.38 Å. The spins form alternating (120) layers, 2.0 Å apart. The moments within atomic spheres, whose radii are about 0.4 of each atom's shortest bond and so grow with it, are Fe1 ±3.49, Fe2 ±3.50 μB.", "This is the lowest state found from 87 collinear starts. On the structure relaxed from parallel spins, rougher runs with fewer k-points give the states these energies in meV per Fe, by the share of pairs that are opposed: this order (all of Fe2–Fe2 at 3.40 Å, all of Fe1–Fe2 at 3.41 Å, all at 3.48 Å, all of Fe1–Fe1 at 3.51 Å and none of Fe2–Fe2 at 5.62 Å), −415; all of Fe2–Fe2 at 3.40 Å, 3/4 of Fe1–Fe2 at 3.41 Å, 3/4 at 3.48 Å, all of Fe1–Fe1 at 3.51 Å and none of Fe2–Fe2 at 5.62 Å, −367; all of Fe2–Fe2 at 3.40 Å, 3/4 of Fe1–Fe2 at 3.41 Å, 3/4 at 3.48 Å, all of Fe1–Fe1 at 3.51 Å and 1/4 of Fe2–Fe2 at 5.62 Å, −367; parallel, 0. With each relaxed and with the full k-points, this state lies 449 meV per Fe below parallel spins. The list leaves out further states, from −366 up.", "Band gap (r²SCAN): 2.77 eV, direct, at the zone-boundary point k = (0.5, 0, 0). The conduction bands are as low at a point near k = (0.33, 0, 0), to within 0.01 eV. Here k is in the reciprocal axes of the conventional cell."]}, "run_times": {"this_calculation": ["The learned potential PET-OMat, first guess at the structure, which DFT may not use (64 atoms): 15 s on 4 vCPUs (AMD EPYC).", "r²SCAN single point, 91 runs (spin-polarised): from 11 s (64 atoms, 6 k-points, light settings) to 2.0 min (64 atoms, 48 k-points) on 16 vCPUs, summing to 40 min.", "r²SCAN single point (64 atoms, 6 k-points, light settings): 18 s on 4 vCPUs (AMD EPYC).", "r²SCAN relaxation, 3 runs (64 atoms, 8 k-points, spin-polarised): from 46 s to 88 s (both of those: 6 steps) on 16 vCPUs, summing to 3.3 min.", "r²SCAN single point with band energies, 2 runs (64 atoms, 48 k-points, spin-polarised): 2.9 min (bands at 29 k-points) and 5.0 min (bands at 40 k-points) on 16 vCPUs.", "Together these used 14 vCPU-hours."]}}